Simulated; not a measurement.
{"formula": "MnAl2O4", "space_group": "Fd-3m", "property": "the elastic constants, and the bulk, shear and Young's moduli", "method": {"name": "small strains, starting from the crystal as relaxed in SCAN", "program": "VASP 6.6.1", "run_in": "SCAN", "as_run": ["VASP strained the relaxed crystal, in SCAN."], "in_general": "The cell is strained slightly along each independent direction, its atoms are relaxed, and the elastic constants are read from the stresses, in the ground state's own method and magnetic order. The moduli are Hill's means for a dense polycrystal at 0 K. They say how a perfect crystal gives at first, and nothing of when it yields or breaks. Our DFT code, VASP or ABINIT gives the forces and stresses, and our own scripts fit the constants to them. Outside our DFT code they also relax the atoms, and they correct VASP's stress for its cutoff."}, "notes": ["VASP strained the relaxed crystal, in SCAN."], "structure": {"origin_choice": 2, "cell": {"a": 8.179}, "sites": [["Mn", "8a", 0.125, 0.125, 0.125], ["Al", "16d", 0.5, 0.5, 0.5], ["O", "32e", 0.2663, 0.2663, 0.2663]], "relaxed_in": "SCAN", "starting_structure": "a calculated one from the Materials Project"}, "values": {"bulk_modulus_in_GPa": 202, "shear_modulus_in_GPa": 83, "Young's_modulus_in_GPa": 220}, "notes_on_the_results": {"notes": ["Elastic constants in GPa (atoms relaxed under strains of about 1%): C₁₁ = 281, C₁₂ = 163, C₄₄ = 105.", "A polycrystal, by Hill's mean: bulk modulus 202 GPa, shear modulus 83.4 GPa, Young's modulus 220 GPa, Poisson's ratio 0.32."]}, "run_times": {"this_calculation": ["The learned potential PET-OMat, finite-difference Hessian to precondition DFT's relaxation, 3 runs (14 atoms): 14 to 15 s each on 4 vCPUs (AMD EPYC), summing to 44 s.", "VASP, SCAN relaxation in a fixed cell for the elastic constants, 3 runs (14 atoms, 5×5×5 k-mesh, spin-polarised): from 4.9 min (2 steps) to 14 min (4 steps) on 16 vCPUs, summing to 31 min.", "Together these used 8.2 vCPU-hours."]}}